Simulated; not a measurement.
{"formula": "Sc2Fe3Rh", "space_group": "P6_3/mmc", "property": "plasma frequency and Fermi velocity", "method": {"name": "r²SCAN", "program": "The DFT code and BoltzTraP2 26.3.1", "known_error": "In our tests on 28 metals, its plasma frequencies missed the measured ones by 13% in the median and were mostly too high, most of all in the magnets Fe and FeSn, at 1.7 and 2.6 times the measured."}, "notes": ["BoltzTraP2 interpolated the bands from 222 irreducible k-points. The sums over the Fermi surface are at 300 K, without spin–orbit coupling. The plasma frequency is Drude's, unscreened. All electrons are taken to have one mean free path λ, which isn't calculated. Correlations that make electrons heavier are left out.", "These are the figures of the magnetic order that is given, and can change much with that order.", "The remaining notes are on the crystal's structure and ground state.", "r²SCAN puts the magnetic metals Cr, Fe and Co too low in energy beside many of their compounds, so one that has been made can seem unstable, most of all where that element is among its competing phases.", "r²SCAN can give a metal moments that are too large, or that the real one lacks, and can choose the wrong order."], "values": {"plasma_frequency_eV": 2.74, "rms_fermi_velocity_1e5_m_per_s": 2.84, "resistivity_times_mean_free_path_1e-16_ohm_m2": 20.5, "lowest_plasma_frequency_eV": 2.62, "highest_plasma_frequency_eV": 2.96, "resistivity_times_mean_free_path_along_best_axis_1e-16_ohm_m2": 15.9, "resistivity_times_mean_free_path_along_worst_axis_1e-16_ohm_m2": 23.9, "spin_polarisation_of_current_percent": 30}, "structure": {"cell": {"a": 5.001, "c": 8.427}, "sites": [["Sc", "4f", "1/3", "2/3", 0.0626], ["Fe", "6h", 0.8291, 0.6582, 0.25], ["Rh", "2a", 0, 0, 0]], "relaxed_in": "r²SCAN", "starting_structure": "a calculated one from the Alexandria database"}, "ground_state": {"method": "r²SCAN", "program": "dft", "energy_above_hull_meV_per_atom": 78, "magnetic_order": "ferrimagnetic"}, "notes_on_the_results": {"notes": ["The plasma frequency is 2.62 eV in the ab plane and 2.96 along c, with a root mean square of 2.74.", "The resistivity times λ is 23.9 × 10⁻¹⁶ Ω m² in the ab plane and 15.9 along c, with a harmonic mean of 20.5.", "The mean plasma frequency is 2.20 eV for the majority spin and 1.62 eV for the minority spin, which add in squares. In these sums the two spins have 0.24 and 0.30 states per eV and atom, with root-mean-square velocities of 3.42 and 2.26 × 10⁵ m/s. With one relaxation time, the current's spin polarisation is 30%, in favour of the majority spin."]}, "run_times": {"this_property": ["r²SCAN single point with band energies, 5 runs (12 atoms, 600 k-points, spin-polarised): from 12 s (bands at 48 k-points) to 1.8 min (bands at 320 k-points) on 16 vCPUs, summing to 3.4 min.", "BoltzTraP2, band interpolation and Boltzmann transport, 3 runs (12 atoms): from 6 s (15 bands, 222 irreducible k-points) to 10 s (15 bands, 105 irreducible k-points) on 4 vCPUs (Intel Xeon), summing to 25 s.", "Together these used 56 vCPU-minutes."]}}